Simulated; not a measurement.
{"formula": "YSc3", "space_group": "Cmcm", "property": "relaxed structure and formation energy", "method": {"name": "r²SCAN", "program": "dft", "known_error": "On alloys and other crystals with few anions or none in our tests, it missed measured formation enthalpies by 0.05 eV per atom and volumes by 1.5% on average. Its competing phases and elements may have used any of our builds. Put on one zero, their energies agreed within 0.13 meV per atom in nine of ten, but about one magnetic run in fifty ended in another state."}, "notes": ["A learned potential took the relaxation's first steps, and DFT finished it. No distortion of lower symmetry was looked for, except any that an order of spins or orbitals brings, so the crystal may be unstable against one.", "The hull is built from a list of measured and predicted phases of these elements, in the same method. Most of those were relaxed by a learned potential and then loosely by DFT, which in a few left the potential's cell as it was.", "In our tests the cohesive energies of 22 transition metals missed by 0.4 eV per atom on average, and a compound carries its elements' errors in proportion.", "The states at the Fermi level are averaged over about 0.1 eV.", "A label such as Sc1 counts that element's sites, in the structure's order.", "The formation energy is relative to hcp Y (ferromagnetic in r²SCAN, unlike the real metal; the moments lower that metal by about 40 meV per Y atom) and hcp Sc (ferromagnetic in r²SCAN, unlike the real metal; the moments lower that metal by about 40 meV per Sc atom).", "r²SCAN can give a metal moments that are too large, or that the real one lacks, and can choose the wrong order."], "structure": {"cell": {"a": 6.767, "b": 11.713, "c": 5.457}, "sites": [["Y", "4c", 0, 0.0863, 0.25], ["Sc", "4c", 0, 0.5844, 0.25], ["Sc", "8g", 0.2468, 0.3319, 0.25]], "relaxed_in": "r²SCAN", "before_relaxation": {"source": "a calculated one from the Alexandria database", "space_group": "Cmcm", "cell": {"a": 6.792, "b": 11.761, "c": 5.306}, "sites": [["Y", "4c", 0, 0.0863, 0.25], ["Sc", "4c", 0, 0.5848, 0.25], ["Sc", "8g", 0.2477, 0.3317, 0.25]]}}, "values": {"formation_energy_eV_per_atom": 0.035, "energy_above_hull_meV_per_atom": 35, "cohesive_energy_eV_per_atom": 4.02, "band_gap_eV": 0.0, "states_at_fermi_level_per_eV_per_atom": 0.88, "unenhanced_sommerfeld_coefficient_mJ_per_K2_per_mol_of_atoms": 2.07, "density_g_per_cm3": 3.44, "volume_Å3_per_atom": 27.03, "magnetic_order": "ferromagnetic", "kind_of_order_is_decided_in_this_method": true, "net_moment_μB_per_formula_unit": 2.7, "dimensions_of_bonding": 3, "is_polar": false, "nearest_neighbours_Å": {"Y–Sc": 3.33, "Sc–Sc": 3.34}, "neighbours": {"Y": "10 Sc at 3.33 to 3.44 Å and 2 Y at 3.40 Å [anticuboctahedron]", "Sc1": "10 Sc (4 at 3.35, 4 at 3.37 and 2 at 3.40 Å) and 2 Y at 3.38 Å [anticuboctahedron]", "Sc2": "4 Y (1 at 3.33, 2 at 3.36 and 1 at 3.44 Å) and 8 Sc at 3.34 to 3.43 Å [anticuboctahedron]"}, "lowest_mixture_of_other_formulas": [{"formula": "Sc", "share_of_atoms": 0.75}, {"formula": "Y", "share_of_atoms": 0.25}], "energy_above_that_mixture_meV_per_atom": 35}, "notes_on_the_results": {"notes": ["Another structure of this formula, one built by analogy with a form of Lu₃Y, in space group P6_3/mmc, lies 11 meV per atom below the crystal. That structure has a formation energy of 0.024 eV per atom and 27.1 Å³ per atom, and is listed with 8 atoms in its primitive cell. On its own mesh of k-points, that structure's gap is zero in r²SCAN."]}, "run_times": {"relaxation_and_ground_state": ["The learned potential PET-MAD, first guess at the structure, which DFT may not use (8 atoms): 19 s on 4 vCPUs (Intel Xeon).", "r²SCAN single point, 10 runs (8 atoms): from 15 s (160 k-points, light settings) to 61 s (160 k-points, spin-polarised, light settings) on 4 vCPUs (Intel Xeon), summing to 6.3 min.", "r²SCAN single point, 20 runs (spin-polarised): from 8 s (16 atoms, 80 k-points, light settings) to 82 s (16 atoms, 216 k-points) on 16 vCPUs, summing to 8.5 min.", "r²SCAN relaxation, 3 runs (spin-polarised): from 22 s (8 atoms, 192 k-points, 5 steps) to 2.6 min (16 atoms, 216 k-points, 4 steps) on 16 vCPUs (Intel Xeon), summing to 4.7 min.", "r²SCAN single point, 2 runs (8 atoms, 160 k-points, spin-polarised, light settings): 7.8 to 8.5 min each on 4 vCPUs (Intel Xeon).", "r²SCAN single point with band energies (8 atoms, 432 k-points, bands at 185 k-points, spin-polarised): 12 s on 16 vCPUs (AMD EPYC).", "Together these used 5.1 vCPU-hours."]}}